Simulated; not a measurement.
{"material": "I4/mmm ZrAl₃(001) on P4/mmm Sr₂Nb₅O₉(001)", "family": "joints between two conductors", "design": {"substrate": "Sr2Nb5O9", "film": "ZrAl3", "fit": 1}, "method": "One abrupt interface between two stoichiometric slabs in vacuum, at 0 K, with the film strained to the substrate. Indices are on the axes of each space group's standard setting. Each crystal was relaxed beforehand in r²SCAN+rVV10 in VASP. The learned potential PET-MAD ranked its faces and endings, and with D3 chose the arrangement, and but for magnetic metals and some other magnets set the film's thinning and inner displacements and each slab's far face, which DFT holds as they are. r²SCAN+rVV10 in our DFT code (PAW, 480 eV, dipole correction) relaxed up to 6 Å on each side of the interface, and the same atoms of each slab alone, for up to three pairs of endings. The values are those of the pair with the highest work of separation less the cost of its two cuts, which is the potential's less what the bare slabs gain in DFT.", "check_against_measurements": {"summary": "The works were compared with published values for 30 pairs. The 6 pairs of solid elements, whose values rest on estimated surface energies, were 0.27 J/m² off (root mean square), but the 24 of a metal on a carbide, nitride or boride, mostly measured as liquid drops and then raised by 28% (the median by which the solid metals' calculated surface energies exceed their liquids' measured surface tensions), were 1.3 J/m² too high on average, and their differences hardly beat predicting none (1.15 against 1.26 J/m²). The work functions of 41 faces, nearly all of elements, were 0.31 eV off, and 0.11 eV too low on average. Works between other compounds, and the distance, are unchecked. About a fifth of the library was added after this comparison: most of its magnets, ordered alloys and semimetals, every crystal of over 24 atoms, and those with Pr, Nd or a noble gas.", "properties": {"work of separation": {"bar": "missed, with an error in a change of 1.18 J/m², against a bar of 0.45 and 1.44 for predicting no change", "least_change_taken_as_resolved": "1.45 J/m²"}, "contact potential": {"bar": "missed, with an error in a change of 0.41 eV, against a bar of 0.30 and 0.82 for predicting no change", "least_change_taken_as_resolved": "0.45 eV"}}}, "warnings": ["Nothing tests how far the two crystals would react in time, or whether this interface could be grown. Other faces, endings or oxygen contents can give very different values."], "substrate": {"formula": "Sr2Nb5O9", "space_group": "P4/mmm", "lattice_lengths_A": [4.14, 4.14, 12.001], "face": "(001)", "cells_in_the_ending": 1, "outer_planes_before_relaxing": "NbO₂, Nb₂O at 2.1 Å", "on_the_relaxed_bare_face": "each element's outermost atom lies at a depth of 0.0 Å for O, 0.1 Å for Nb and 5.9 Å for Sr", "bare_work_function_eV": 2.94}, "film": {"formula": "ZrAl3", "space_group": "I4/mmm", "lattice_lengths_A": [3.994, 3.994, 17.179], "face": "(001)", "cells_in_the_ending": 1, "outer_planes_before_relaxing": "ZrAl, Al₂ at 2.2 Å", "on_the_relaxed_bare_face": "each element's outermost atom lies at a depth of 0.0 Å for Al and 0.1 Å for Zr", "note": "The lattice lengths are the unstrained crystal's, and the bare levels the strained film's.", "bare_work_function_eV": 4.21}, "fit": "1 cell of ZrAl₃(001) on 1 of Sr₂Nb₅O₉(001), with [100] along [100], in 17.1 Å² and 32 atoms; the film is strained by +3.7% and +3.7% in the plane and −2.0% along its normal", "values": {"work_of_separation_J_per_m2": 2.07, "shortest_distance_across_A": 2.15, "contact_potential_eV": 1.28}, "standard_errors": {"work_of_separation_J_per_m2": 0.01, "contact_potential_eV": 0.06, "shortest_distance_across_A": 0.1}, "definitions": {"work_of_separation_J_per_m2": "The energy to part the interface into two relaxed slabs, with the film still strained.", "shortest_distance_across_A": "The shortest distance between an atom of the substrate and one of the film.", "contact_potential_eV": "The film's work function less the substrate's, on the bare faces that join.", "standard_errors": "Rough allowances for tied endings, a field in a slab, charge in r²SCAN's bands or a semimetal's gap on the k-mesh. They aren't statistical, and leave out the method's own error."}, "search": ["the learned potential PET-MAD, with D3's dispersion, relaxed 32 placings of 4 pairs of endings, and has a work of separation of 2.25 J/m² for this one", "Sr₂Nb₅O₉ ends, before relaxing and in one cell of its face, in NbO₂, Nb₂O at 2.1 Å", "ZrAl₃ ends, before relaxing and in one cell of its face, in ZrAl, Al₂ at 2.2 Å"], "other_endings": ["in the same DFT with ZrAl₃ ending in Al₂, ZrAl at 2.2 Å, which ranks 0.04 J/m² behind: contact potential +1.40 eV and work of separation 2.05 J/m², with a bare work function of 4.33 eV for ZrAl₃ and Al–O nearest across (its joined cell's furthest atom, of Al, moved 0.08 Å)", "in the same DFT with Sr₂Nb₅O₉ ending in SrO, NbO₂ at 2.0 Å, which ranks 0.23 J/m² behind: contact potential +2.74 eV and work of separation 1.84 J/m², with a bare work function of 1.47 eV for Sr₂Nb₅O₉ and Zr–O nearest across (its joined cell's furthest atom, of Sr, moved 0.45 Å)", "another pair of endings ties with the first, in this ranking or in the potential's alone, so its values could have come first"], "bonding": "shortest distance across 2.15 Å (Al–O, the film's atom first); contacts within 1.17 times their covalent radii and 0.7 Å of both atoms' shortest: Al–O 5.8 per nm² at 2.15 Å, Zr–O 5.8 per nm² at 2.27 Å", "structure": {"cell_A": [[4.14, 0.0, 0.0], [0.0, 4.14, 0.0], [0.0, 0.0, 40.32]], "symbols": "Sr O Nb O O O Sr O O Nb Nb Nb O Nb O O Al Al Al Zr Al Al Zr Al Al Al Al Zr Al Al Zr Al", "substrate_atoms": 16, "positions_from_the_learned_potential_A": [[0.02, 0.0, 7.09], [2.05, 2.05, 6.75], [2.07, 2.07, 8.7], [4.14, 2.07, 8.7], [2.08, 4.14, 8.7], [2.06, 2.06, 10.66], [0.01, 0.0, 10.88], [4.14, 2.07, 12.6], [2.07, 4.14, 12.58], [2.07, 2.07, 12.78], [4.14, 2.07, 14.74], [2.07, 4.13, 14.73], [4.14, 4.14, 14.78], [2.07, 2.07, 16.87], [0.0, 2.07, 16.89], [2.07, 4.14, 16.82], [4.13, 4.14, 33.57], [2.07, 2.07, 33.57], [4.14, 2.07, 31.55], [2.07, 4.14, 31.44], [2.06, 2.07, 29.45], [4.14, 4.14, 29.45], [2.07, 4.14, 27.48], [4.14, 2.07, 27.34], [2.07, 2.06, 25.26], [0.0, 4.14, 25.26], [2.07, 4.13, 23.23], [0.0, 2.06, 23.04], [4.14, 4.14, 21.07], [2.07, 2.06, 21.1], [4.14, 2.07, 19.15], [2.07, 4.14, 18.9]], "relaxed_positions_A": [[0.02, 0.0, 7.09], [2.05, 2.05, 6.75], [2.07, 2.07, 8.7], [4.14, 2.07, 8.7], [2.08, 4.14, 8.7], [2.06, 2.06, 10.66], [0.01, 0.0, 10.88], [4.14, 2.07, 12.6], [2.07, 4.14, 12.57], [2.07, 2.07, 12.77], [4.14, 2.07, 14.76], [2.07, 4.14, 14.73], [4.14, 4.14, 14.74], [2.07, 2.07, 16.87], [-0.0, 2.07, 16.86], [2.07, 4.14, 16.77], [4.14, 4.14, 33.66], [2.07, 2.07, 33.66], [4.14, 2.07, 31.64], [2.07, 4.14, 31.54], [2.07, 2.07, 29.55], [4.14, 4.14, 29.54], [2.07, 4.14, 27.57], [4.14, 2.07, 27.43], [2.07, 2.06, 25.35], [0.0, 4.14, 25.35], [2.07, 4.14, 23.27], [0.0, 2.07, 23.13], [4.14, 4.14, 21.12], [2.07, 2.07, 21.14], [4.14, 2.07, 19.13], [2.07, 4.14, 18.92]], "largest_force_eV_per_A": 0.044}, "run_times": ["structure search with the learned potential PET-MAD and D3 (32 atoms): 86 s on 16 vCPUs (AMD EPYC).", "r²SCAN+rVV10 relaxation of a slab in our DFT code, 3 runs (16 to 32 atoms): 40 to 225 s each on 16 vCPUs (AMD EPYC, Intel Xeon).", "r²SCAN+rVV10 single point of a slab in our DFT code, 4 runs (16 to 32 atoms): 46 to 186 s each on 16 vCPUs (Intel Xeon).", "r²SCAN+rVV10 relaxation of a slab in our DFT code, 4 runs (16 to 32 atoms): 37 to 107 s each on 16 vCPUs (Intel Xeon).", "r²SCAN+rVV10 single point of a slab in our DFT code, 3 runs (16 to 32 atoms): 12 to 69 s each on 16 vCPUs (Intel Xeon)."]}